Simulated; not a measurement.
{"formula": "Ti6C3O2N", "space_group": "C2/m", "property": "Bader charges", "method": {"name": "r²SCAN, with Bader's analysis of the density", "program": "our DFT code", "known_error": "In our tests on over 100 crystals, our DFT code's and VASP's mean charges of an element differed by 0.01 e in the median, and by about 0.3 e at most, in perchlorates, where our DFT code's match a calculation with all the electrons."}, "notes": ["A Bader charge is not an oxidation state: in a salt it's usually smaller, and in an alloy it also counts how the atoms share the space.", "Our own script averages the atoms' charges, and gives any maximum of the density on a bond between two like atoms of a non-metal or metalloid to those atoms.", "Electrons between the atoms, as in an electride, count as an atom's unless the density has a maximum there."], "values": {"mean_charges_e": {"Ti": 1.78, "C": -1.98, "O": -1.45, "N": -1.82}, "mean_basin_volumes_Å3": {"Ti": 8.0, "C": 12.2, "O": 11.2, "N": 11.9}}, "structure": {"cell": {"a": 5.243, "b": 9.084, "c": 5.297, "beta": 109.3}, "sites": [["Ti", "4i", 0.2666, 0, 0.7597], ["Ti", "8j", 0.2503, 0.1611, 0.2329], ["C", "2a", 0, 0, 0], ["C", "4g", 0, 0.3325, 0], ["O", "4h", 0, 0.1663, 0.5], ["N", "2d", 0, 0.5, 0.5]], "relaxed_in": "r²SCAN", "starting_structure": "a calculated one from the Alexandria database"}, "ground_state": {"method": "r²SCAN", "program": "our DFT code", "energy_above_hull_meV_per_atom": 0, "magnetic_order": "none"}, "run_times": {"this_property": ["Our DFT code, r²SCAN single point with Bader charges (12 atoms, 768 k-points): 15 s on 16 vCPUs (AMD EPYC)."]}}